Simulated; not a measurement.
{"series": "Ions by the loss of O from MOBr, in the gas", "what_changes": "the central atom, M", "about": "These values are gathered from the members' own records, and the series may have further members that aren't given here. A pair of members is compared in the methods that have both. The methods disagree on it if two put it in opposite orders, each by more than any stated margin, and it's otherwise too close to tell if one is within that margin. Signs are counted likewise. A percentage is null where the mean size is within the margin. Agreement between methods doesn't show that they're right.", "quantities": [{"quantity": "the threshold at 0 K of dissociative attachment, with the electron on what is lost, in eV", "methods_and_checks": ["A threshold is the least energy that an electron has to bring for the parts at rest, with no barrier or resonance calculated, and a negative one means that the step gives out energy. Single points in PySCF, in a triple-zeta basis with diffuse functions (quadruple zeta for CCSD(T)), on ωB97X-D3(BJ) structures, with a shared spin–orbit shift and, unless the value is vertical, zero-point energy. A member may never have been made. Each ion has the lowest form that any start reached. Other isomers weren't searched for, and may lie lower. Thresholds of attachment aren't checked against measurements."], "members": [{"member": "e⁻ + ScOBr → ScBr + O⁻", "note": "The methods disagree on the spin of ScBr: the singlet is lower in ωB97M-V, by up to 0.06 eV. The relaxed ScBr is taken as the triplet in every method. ωB97M-V is 0.36 eV from CCSD(T) for this value, so the main value is unsure.", "ωB97M-V": 5.58, "PBE0-D3(BJ)": 5.55, "r²SCAN-D4": 5.75, "B2GP-PLYP-D3(BJ)": 5.88, "CCSD(T)": 5.95}, {"member": "e⁻ + YOBr → YBr + O⁻", "ωB97M-V": 5.12, "PBE0-D3(BJ)": 5.39, "r²SCAN-D4": 5.74, "B2GP-PLYP-D3(BJ)": 5.31, "CCSD(T)": 5.21}, {"member": "e⁻ + LaOBr → LaBr + O⁻", "note": "The methods disagree on the spin of LaBr: the triplet is lower in r²SCAN-D4, by up to 0.03 eV. The relaxed LaBr is taken as the singlet in every method. In ωB97M-V, LaBr is a mixture of spins (⟨S²⟩ is 0.35, against 0.00 for a pure singlet), and no energy is corrected for that.", "ωB97M-V": 6.2, "PBE0-D3(BJ)": 6.15, "r²SCAN-D4": 6.19, "B2GP-PLYP-D3(BJ)": 6.23, "CCSD(T)": 6.38}, {"member": "e⁻ + TiOBr → TiBr + O⁻", "note": "ωB97M-V is 0.43 eV from CCSD(T) for this value, so the main value is unsure. CCSD(T) is unsure, since its triples move it by 0.64 eV for this value.", "ωB97M-V": 5.44, "PBE0-D3(BJ)": 5.41, "r²SCAN-D4": 5.59, "B2GP-PLYP-D3(BJ)": 5.82, "CCSD(T)": 5.87}, {"member": "e⁻ + ZrOBr → ZrBr + O⁻", "note": "ωB97M-V is 0.38 eV from CCSD(T) for this value, so the main value is unsure. The doublet of ZrBr lies too close to its quartet to be sure of its spin.", "ωB97M-V": 6.31, "PBE0-D3(BJ)": 6.27, "r²SCAN-D4": 6.33, "B2GP-PLYP-D3(BJ)": 6.68, "CCSD(T)": 6.69}, {"member": "e⁻ + HfOBr → HfBr + O⁻", "note": "In the reference determinant of B2GP-PLYP-D3(BJ), HfBr is a mixture of spins (⟨S²⟩ is 0.94, against 0.75 for a pure doublet), which makes B2GP-PLYP-D3(BJ) less sure.", "ωB97M-V": 5.89, "PBE0-D3(BJ)": 6.22, "r²SCAN-D4": 6.45, "B2GP-PLYP-D3(BJ)": 6.35, "CCSD(T)": 6.12}, {"member": "e⁻ + VOBr → VBr + O⁻", "note": "ωB97M-V is 0.56 eV from CCSD(T) for this value, so the main value is unsure. CCSD(T) is unsure, since its triples move it by 0.79 eV for this value.", "ωB97M-V": 4.82, "PBE0-D3(BJ)": 4.83, "r²SCAN-D4": 4.97, "B2GP-PLYP-D3(BJ)": 5.32, "CCSD(T)": 5.39}, {"member": "e⁻ + NbOBr → NbBr + O⁻", "ωB97M-V": 5.95, "PBE0-D3(BJ)": 5.92, "r²SCAN-D4": 6.04, "B2GP-PLYP-D3(BJ)": 6.34, "CCSD(T)": 6.29}, {"member": "e⁻ + TaOBr → TaBr + O⁻", "note": "The methods disagree on the spin of TaOBr: the singlet is lower in ωB97M-V, by up to 0.04 eV. The relaxed TaOBr is taken as the triplet in every method. The methods disagree on the spin of TaBr: the quintet is lower in PBE0-D3(BJ) and r²SCAN-D4, by up to 0.28 eV. The relaxed TaBr is taken as the triplet in every method. Its own record has more doubts.", "ωB97M-V": 6.26, "PBE0-D3(BJ)": 6.66, "r²SCAN-D4": 6.94, "B2GP-PLYP-D3(BJ)": 6.81, "CCSD(T)": 6.55}, {"member": "e⁻ + CrOBr → CrBr + O⁻", "note": "ωB97M-V is 0.63 eV from CCSD(T) for this value, so the main value is unsure. CCSD(T) is unsure, since its triples move it by 0.78 eV for this value. Its own record has more doubts.", "ωB97M-V": 3.11, "PBE0-D3(BJ)": 3.2, "r²SCAN-D4": 3.7, "B2GP-PLYP-D3(BJ)": 3.08, "CCSD(T)": 3.74}, {"member": "e⁻ + MoOBr → MoBr + O⁻", "note": "ωB97M-V is 0.39 eV from CCSD(T) for this value, so the main value is unsure.", "ωB97M-V": 4.52, "PBE0-D3(BJ)": 4.53, "r²SCAN-D4": 4.75, "B2GP-PLYP-D3(BJ)": 4.97, "CCSD(T)": 4.91}, {"member": "e⁻ + WOBr → WBr + O⁻", "ωB97M-V": 5.96, "PBE0-D3(BJ)": 5.95, "r²SCAN-D4": 6.15, "B2GP-PLYP-D3(BJ)": 6.38, "CCSD(T)": 6.2}, {"member": "e⁻ + MnOBr → MnBr + O⁻", "note": "In ωB97M-V, MnOBr is a mixture of spins (⟨S²⟩ is 6.79, against 6.00 for a pure quintet), and no energy is corrected for that.", "ωB97M-V": 2.57, "PBE0-D3(BJ)": 2.56, "r²SCAN-D4": 2.76, "B2GP-PLYP-D3(BJ)": 2.38, "CCSD(T)": 2.55}, {"member": "e⁻ + ReOBr → ReBr + O⁻", "note": "The methods disagree on the spin of ReBr: the quintet is lower in ωB97M-V, by up to 0.07 eV. The relaxed ReBr is taken as the septet in every method. CCSD(T) is unsure, since its triples move it by 0.67 eV for this value. Its own record has more doubts.", "ωB97M-V": 5.26, "PBE0-D3(BJ)": 5.18, "r²SCAN-D4": 5.5, "B2GP-PLYP-D3(BJ)": 5.69, "CCSD(T)": 5.25}, {"member": "e⁻ + FeOBr → FeBr + O⁻", "note": "The methods disagree on the spin of FeBr: the quartet is lower in ωB97M-V, by up to 0.17 eV. The relaxed FeBr is taken as the sextet in every method. ωB97M-V is 0.45 eV from CCSD(T) for this value, so the main value is unsure.", "ωB97M-V": 2.99, "PBE0-D3(BJ)": 3.1, "r²SCAN-D4": 3.62, "B2GP-PLYP-D3(BJ)": 3.29, "CCSD(T)": 3.44}, {"member": "e⁻ + RuOBr → RuBr + O⁻", "note": "The methods disagree on the spin of RuOBr: the doublet is lower in ωB97M-V, by up to 0.02 eV. The relaxed RuOBr is taken as the quartet in every method. ωB97M-V is 0.51 eV from CCSD(T) for this value, so the main value is unsure.", "ωB97M-V": 2.85, "PBE0-D3(BJ)": 3.16, "r²SCAN-D4": 3.66, "B2GP-PLYP-D3(BJ)": 3.44, "CCSD(T)": 3.36}, {"member": "e⁻ + CoOBr → CoBr + O⁻", "note": "ωB97M-V is 0.71 eV from CCSD(T) for this value, so the main value is unsure. In the reference determinant of B2GP-PLYP-D3(BJ), CoBr is a mixture of spins (⟨S²⟩ is 2.90, against 2.00 for a pure triplet), which makes B2GP-PLYP-D3(BJ) less sure. Its own record has more doubts.", "ωB97M-V": 2.32, "PBE0-D3(BJ)": 2.71, "r²SCAN-D4": 3.24, "B2GP-PLYP-D3(BJ)": 3.46, "CCSD(T)": 3.04}, {"member": "e⁻ + RhOBr → RhBr + O⁻", "note": "ωB97M-V is 0.50 eV from CCSD(T) for this value, so the main value is unsure. CCSD(T) is unsure, since its triples move it by 0.63 eV for this value.", "ωB97M-V": 2.02, "PBE0-D3(BJ)": 2.32, "r²SCAN-D4": 2.8, "B2GP-PLYP-D3(BJ)": 2.66, "CCSD(T)": 2.52}, {"member": "e⁻ + IrOBr → IrBr + O⁻", "note": "ωB97M-V is 0.61 eV from CCSD(T) for this value, so the main value is unsure. CCSD(T) is unsure, since its triples move it by 0.63 eV for this value. Its own record has more doubts.", "ωB97M-V": 3.34, "PBE0-D3(BJ)": 3.6, "r²SCAN-D4": 3.98, "B2GP-PLYP-D3(BJ)": 4.1, "CCSD(T)": 3.95}, {"member": "e⁻ + NiOBr → NiBr + O⁻", "note": "ωB97M-V is 0.40 eV from CCSD(T) for this value, so the main value is unsure.", "ωB97M-V": 1.66, "PBE0-D3(BJ)": 2.02, "r²SCAN-D4": 2.69, "B2GP-PLYP-D3(BJ)": 1.13, "CCSD(T)": 2.06}, {"member": "e⁻ + PdOBr → PdBr + O⁻", "note": "ωB97M-V is 0.45 eV from CCSD(T) for this value, so the main value is unsure.", "ωB97M-V": 0.67, "PBE0-D3(BJ)": 1.13, "r²SCAN-D4": 1.72, "B2GP-PLYP-D3(BJ)": 0.92, "CCSD(T)": 1.13}, {"member": "e⁻ + PtOBr → PtBr + O⁻", "note": "The methods disagree on the spin of PtOBr: the quartet is lower in ωB97M-V, by up to 0.02 eV. The relaxed PtOBr is taken as the doublet in every method. ωB97M-V is 0.54 eV from CCSD(T) for this value, so the main value is unsure. Its own record has more doubts.", "ωB97M-V": 2.05, "PBE0-D3(BJ)": 2.51, "r²SCAN-D4": 3.19, "B2GP-PLYP-D3(BJ)": 2.45, "CCSD(T)": 2.59}, {"member": "e⁻ + BOBr → BBr + O⁻", "ωB97M-V": 6.84, "PBE0-D3(BJ)": 6.96, "r²SCAN-D4": 6.98, "B2GP-PLYP-D3(BJ)": 7.01, "CCSD(T)": 6.79}, {"member": "e⁻ + AlOBr → AlBr + O⁻", "ωB97M-V": 2.73, "PBE0-D3(BJ)": 2.81, "r²SCAN-D4": 3.09, "B2GP-PLYP-D3(BJ)": 3.03, "CCSD(T)": 2.99}, {"member": "e⁻ + GaOBr → GaBr + O⁻", "note": "ωB97M-V is 0.36 eV from CCSD(T) for this value, so the main value is unsure.", "ωB97M-V": 1.47, "PBE0-D3(BJ)": 1.61, "r²SCAN-D4": 1.81, "B2GP-PLYP-D3(BJ)": 1.82, "CCSD(T)": 1.82}, {"member": "e⁻ + InOBr → InBr + O⁻", "ωB97M-V": 0.65, "PBE0-D3(BJ)": 0.75, "r²SCAN-D4": 0.93, "B2GP-PLYP-D3(BJ)": 0.86, "CCSD(T)": 0.9}, {"member": "e⁻ + COBr → CBr + O⁻", "ωB97M-V": 6.19, "PBE0-D3(BJ)": 6.21, "r²SCAN-D4": 6.18, "B2GP-PLYP-D3(BJ)": 6.2, "CCSD(T)": 6.12}, {"member": "e⁻ + SiOBr → SiBr + O⁻", "ωB97M-V": 4.1, "PBE0-D3(BJ)": 4.12, "r²SCAN-D4": 4.33, "B2GP-PLYP-D3(BJ)": 4.23, "CCSD(T)": 4.18}, {"member": "e⁻ + GeOBr → GeBr + O⁻", "ωB97M-V": 2.5, "PBE0-D3(BJ)": 2.64, "r²SCAN-D4": 2.83, "B2GP-PLYP-D3(BJ)": 2.55, "CCSD(T)": 2.72}, {"member": "e⁻ + SnOBr → SnBr + O⁻", "ωB97M-V": 1.88, "PBE0-D3(BJ)": 1.97, "r²SCAN-D4": 2.07, "B2GP-PLYP-D3(BJ)": 1.89, "CCSD(T)": 1.94}, {"member": "e⁻ + BrNO → NBr + O⁻", "ωB97M-V": 3.97, "PBE0-D3(BJ)": 4.02, "r²SCAN-D4": 4.07, "B2GP-PLYP-D3(BJ)": 4.01, "CCSD(T)": 4.03}, {"member": "e⁻ + POBr → PBr + O⁻", "ωB97M-V": 5.07, "PBE0-D3(BJ)": 4.83, "r²SCAN-D4": 4.88, "B2GP-PLYP-D3(BJ)": 4.98, "CCSD(T)": 5.01}, {"member": "e⁻ + AsOBr → AsBr + O⁻", "ωB97M-V": 3.58, "PBE0-D3(BJ)": 3.56, "r²SCAN-D4": 3.67, "B2GP-PLYP-D3(BJ)": 3.76, "CCSD(T)": 3.77}, {"member": "e⁻ + SbOBr → SbBr + O⁻", "ωB97M-V": 2.81, "PBE0-D3(BJ)": 2.85, "r²SCAN-D4": 2.98, "B2GP-PLYP-D3(BJ)": 3.1, "CCSD(T)": 3.09}, {"member": "e⁻ + SOBr → SBr + O⁻", "ωB97M-V": 3.17, "PBE0-D3(BJ)": 3.31, "r²SCAN-D4": 3.43, "B2GP-PLYP-D3(BJ)": 3.2, "CCSD(T)": 3.17}, {"member": "e⁻ + SeOBr → SeBr + O⁻", "ωB97M-V": 2.27, "PBE0-D3(BJ)": 2.48, "r²SCAN-D4": 2.63, "B2GP-PLYP-D3(BJ)": 2.41, "CCSD(T)": 2.43}, {"member": "e⁻ + TeOBr → TeBr + O⁻", "ωB97M-V": 1.91, "PBE0-D3(BJ)": 2.12, "r²SCAN-D4": 2.3, "B2GP-PLYP-D3(BJ)": 2.09, "CCSD(T)": 2.16}], "agreement": {"margin": 0.05, "all methods": {"on_each_member's_sign": {"agree": 37, "disagree": 0}, "on_each_pair's_order": {"agree": 603, "disagree": 47, "too_close_to_tell": 16}}, "PBE0-D3(BJ) against ωB97M-V": {"on_each_member's_sign": {"agree": 37, "disagree": 0}, "on_each_pair's_order": {"agree": 639, "disagree": 8, "too_close_to_tell": 19}, "mean_difference": 0.124, "mean_absolute_difference_as_percent_of_the_mean_size": 4.0, "mean_absolute_difference_in_changes_between_members_as_percent_of_their_mean_size": 9.2}, "r²SCAN-D4 against ωB97M-V": {"on_each_member's_sign": {"agree": 37, "disagree": 0}, "on_each_pair's_order": {"agree": 618, "disagree": 27, "too_close_to_tell": 21}, "mean_difference": 0.376, "mean_absolute_difference_as_percent_of_the_mean_size": 10.2, "mean_absolute_difference_in_changes_between_members_as_percent_of_their_mean_size": 17.6}, "B2GP-PLYP-D3(BJ) against ωB97M-V": {"on_each_member's_sign": {"agree": 37, "disagree": 0}, "on_each_pair's_order": {"agree": 621, "disagree": 27, "too_close_to_tell": 18}, "mean_difference": 0.265, "mean_absolute_difference_as_percent_of_the_mean_size": 8.2, "mean_absolute_difference_in_changes_between_members_as_percent_of_their_mean_size": 15.2}, "CCSD(T) against ωB97M-V": {"on_each_member's_sign": {"agree": 37, "disagree": 0}, "on_each_pair's_order": {"agree": 635, "disagree": 15, "too_close_to_tell": 16}, "mean_difference": 0.278, "mean_absolute_difference_as_percent_of_the_mean_size": 7.6, "mean_absolute_difference_in_changes_between_members_as_percent_of_their_mean_size": 11.9}}}, {"quantity": "the threshold at 0 K of dissociative ionisation, in eV", "methods_and_checks": ["A threshold is the least energy that an electron has to bring for the parts at rest, with no barrier or resonance calculated, and a negative one means that the step gives out energy. Single points in PySCF, in a triple-zeta basis with diffuse functions (quadruple zeta for CCSD(T)), on ωB97X-D3(BJ) structures, with a shared spin–orbit shift and, unless the value is vertical, zero-point energy. A member may never have been made. Each ion has the lowest form that any start reached. Other isomers weren't searched for, and may lie lower. The check that follows covers only the members that are marked as within it. On 16 measured thresholds of dissociative ionisation (of halomethanes, three hydrides and three carbonyls), ωB97M-V is off by a mean of 0.25 eV (2.1%), which passes the limit of 3% that was set beforehand, as do its trends."], "members": [{"member": "e⁻ + ScOBr → ScBr⁺ + O + 2 e⁻", "note": "ωB97M-V is 0.41 eV from CCSD(T) for this value, so the main value is unsure. CCSD(T) is unsure, since its triples move it by 0.65 eV for this value.", "ωB97M-V": 13.42, "PBE0-D3(BJ)": 13.41, "r²SCAN-D4": 13.78, "B2GP-PLYP-D3(BJ)": 13.71, "CCSD(T)": 13.83}, {"member": "e⁻ + YOBr → YBr⁺ + O + 2 e⁻", "ωB97M-V": 13.15, "PBE0-D3(BJ)": 13.07, "r²SCAN-D4": 13.36, "B2GP-PLYP-D3(BJ)": 13.15, "CCSD(T)": 13.22}, {"member": "e⁻ + LaOBr → LaBr⁺ + O + 2 e⁻", "ωB97M-V": 13.29, "PBE0-D3(BJ)": 13.17, "r²SCAN-D4": 13.39, "B2GP-PLYP-D3(BJ)": 13.3, "CCSD(T)": 13.52}, {"member": "e⁻ + TiOBr → TiBr⁺ + O + 2 e⁻", "note": "ωB97M-V is 0.44 eV from CCSD(T) for this value, so the main value is unsure. CCSD(T) is unsure, since its triples move it by 0.80 eV for this value. Its own record has more doubts.", "ωB97M-V": 13.81, "PBE0-D3(BJ)": 13.8, "r²SCAN-D4": 14.12, "B2GP-PLYP-D3(BJ)": 14.13, "CCSD(T)": 14.25}, {"member": "e⁻ + ZrOBr → ZrBr⁺ + O + 2 e⁻", "ωB97M-V": 14.27, "PBE0-D3(BJ)": 14.21, "r²SCAN-D4": 14.44, "B2GP-PLYP-D3(BJ)": 14.47, "CCSD(T)": 14.53}, {"member": "e⁻ + HfOBr → HfBr⁺ + O + 2 e⁻", "note": "In ωB97M-V, HfBr⁺ is a mixture of spins (⟨S²⟩ is 0.40, against 0.00 for a pure singlet), and no energy is corrected for that.", "ωB97M-V": 14.29, "PBE0-D3(BJ)": 14.43, "r²SCAN-D4": 14.69, "B2GP-PLYP-D3(BJ)": 14.61, "CCSD(T)": 14.52}, {"member": "e⁻ + VOBr → VBr⁺ + O + 2 e⁻", "note": "ωB97M-V is 0.46 eV from CCSD(T) for this value, so the main value is unsure. CCSD(T) is unsure, since its triples move it by 0.93 eV for this value. Its own record has more doubts.", "ωB97M-V": 13.67, "PBE0-D3(BJ)": 13.64, "r²SCAN-D4": 13.87, "B2GP-PLYP-D3(BJ)": 14.01, "CCSD(T)": 14.13}, {"member": "e⁻ + NbOBr → NbBr⁺ + O + 2 e⁻", "ωB97M-V": 14.54, "PBE0-D3(BJ)": 14.47, "r²SCAN-D4": 14.75, "B2GP-PLYP-D3(BJ)": 14.75, "CCSD(T)": 14.75}, {"member": "e⁻ + TaOBr → TaBr⁺ + O + 2 e⁻", "note": "The methods disagree on the spin of TaOBr: the singlet is lower in ωB97M-V, by up to 0.04 eV. The relaxed TaOBr is taken as the triplet in every method.", "ωB97M-V": 15.24, "PBE0-D3(BJ)": 15.18, "r²SCAN-D4": 15.48, "B2GP-PLYP-D3(BJ)": 15.48, "CCSD(T)": 15.38}, {"member": "e⁻ + CrOBr → CrBr⁺ + O + 2 e⁻", "note": "ωB97M-V is 0.57 eV from CCSD(T) for this value, so the main value is unsure. CCSD(T) is unsure, since its triples move it by 0.97 eV for this value. Its own record has more doubts.", "ωB97M-V": 12.74, "PBE0-D3(BJ)": 12.85, "r²SCAN-D4": 13.45, "B2GP-PLYP-D3(BJ)": 12.68, "CCSD(T)": 13.31}, {"member": "e⁻ + MoOBr → MoBr⁺ + O + 2 e⁻", "note": "ωB97M-V is 0.46 eV from CCSD(T) for this value, so the main value is unsure. CCSD(T) is unsure, since its triples move it by 0.73 eV for this value.", "ωB97M-V": 13.95, "PBE0-D3(BJ)": 13.98, "r²SCAN-D4": 14.48, "B2GP-PLYP-D3(BJ)": 14.33, "CCSD(T)": 14.4}, {"member": "e⁻ + WOBr → WBr⁺ + O + 2 e⁻", "ωB97M-V": 15.24, "PBE0-D3(BJ)": 15.16, "r²SCAN-D4": 15.49, "B2GP-PLYP-D3(BJ)": 15.47, "CCSD(T)": 15.39}, {"member": "e⁻ + MnOBr → MnBr⁺ + O + 2 e⁻", "note": "In ωB97M-V, MnOBr is a mixture of spins (⟨S²⟩ is 6.79, against 6.00 for a pure quintet), and no energy is corrected for that.", "ωB97M-V": 11.7, "PBE0-D3(BJ)": 11.68, "r²SCAN-D4": 12.06, "B2GP-PLYP-D3(BJ)": 11.5, "CCSD(T)": 11.74}, {"member": "e⁻ + ReOBr → ReBr⁺ + O + 2 e⁻", "note": "CCSD(T) is unsure, since its triples move it by 0.78 eV for this value. The spin–orbit shift, which is only rough for a transition metal's ions, is 0.38 eV for this value.", "ωB97M-V": 14.35, "PBE0-D3(BJ)": 14.13, "r²SCAN-D4": 14.6, "B2GP-PLYP-D3(BJ)": 14.6, "CCSD(T)": 14.35}, {"member": "e⁻ + FeOBr → FeBr⁺ + O + 2 e⁻", "note": "ωB97M-V is 0.57 eV from CCSD(T) for this value, so the main value is unsure. CCSD(T) is unsure, since its triples move it by 0.66 eV for this value.", "ωB97M-V": 12.17, "PBE0-D3(BJ)": 12.29, "r²SCAN-D4": 12.94, "B2GP-PLYP-D3(BJ)": 12.53, "CCSD(T)": 12.73}, {"member": "e⁻ + RuOBr → RuBr⁺ + O + 2 e⁻", "note": "The methods disagree on the spin of RuOBr: the doublet is lower in ωB97M-V, by up to 0.02 eV. The relaxed RuOBr is taken as the quartet in every method. CCSD(T) is unsure, since its triples move it by 0.65 eV for this value.", "ωB97M-V": 12.55, "PBE0-D3(BJ)": 12.59, "r²SCAN-D4": 13.1, "B2GP-PLYP-D3(BJ)": 12.91, "CCSD(T)": 12.8}, {"member": "e⁻ + CoOBr → CoBr⁺ + O + 2 e⁻", "note": "ωB97M-V is 0.53 eV from CCSD(T) for this value, so the main value is unsure. CCSD(T) is unsure, since its triples move it by 0.71 eV for this value. Its own record has more doubts.", "ωB97M-V": 12.44, "PBE0-D3(BJ)": 12.54, "r²SCAN-D4": 13.21, "B2GP-PLYP-D3(BJ)": 12.93, "CCSD(T)": 12.96}, {"member": "e⁻ + RhOBr → RhBr⁺ + O + 2 e⁻", "note": "ωB97M-V is 0.37 eV from CCSD(T) for this value, so the main value is unsure. CCSD(T) is unsure, since its triples move it by 0.76 eV for this value.", "ωB97M-V": 12.26, "PBE0-D3(BJ)": 12.34, "r²SCAN-D4": 12.83, "B2GP-PLYP-D3(BJ)": 12.78, "CCSD(T)": 12.63}, {"member": "e⁻ + IrOBr → IrBr⁺ + O + 2 e⁻", "note": "ωB97M-V is 0.45 eV from CCSD(T) for this value, so the main value is unsure. CCSD(T) is unsure, since its triples move it by 0.80 eV for this value. Its own record has more doubts.", "ωB97M-V": 13.71, "PBE0-D3(BJ)": 13.77, "r²SCAN-D4": 14.25, "B2GP-PLYP-D3(BJ)": 14.32, "CCSD(T)": 14.15}, {"member": "e⁻ + NiOBr → NiBr⁺ + O + 2 e⁻", "note": "The methods disagree on the spin of NiBr⁺: the singlet is lower in B2GP-PLYP-D3(BJ), by up to 0.05 eV. The relaxed NiBr⁺ is taken as the triplet in every method. ωB97M-V is 0.38 eV from CCSD(T) for this value, so the main value is unsure.", "ωB97M-V": 12.14, "PBE0-D3(BJ)": 12.22, "r²SCAN-D4": 12.73, "B2GP-PLYP-D3(BJ)": 12.06, "CCSD(T)": 12.52}, {"member": "e⁻ + PdOBr → PdBr⁺ + O + 2 e⁻", "note": "ωB97M-V is 0.41 eV from CCSD(T) for this value, so the main value is unsure.", "ωB97M-V": 11.41, "PBE0-D3(BJ)": 11.71, "r²SCAN-D4": 12.34, "B2GP-PLYP-D3(BJ)": 11.62, "CCSD(T)": 11.81}, {"member": "e⁻ + PtOBr → PtBr⁺ + O + 2 e⁻", "note": "The methods disagree on the spin of PtOBr: the quartet is lower in ωB97M-V, by up to 0.02 eV. The relaxed PtOBr is taken as the doublet in every method. ωB97M-V is 0.44 eV from CCSD(T) for this value, so the main value is unsure. Its own record has more doubts.", "ωB97M-V": 12.86, "PBE0-D3(BJ)": 13.12, "r²SCAN-D4": 13.79, "B2GP-PLYP-D3(BJ)": 13.14, "CCSD(T)": 13.3}, {"member": "e⁻ + BOBr → BBr⁺ + O + 2 e⁻", "ωB97M-V": 18.0, "PBE0-D3(BJ)": 17.79, "r²SCAN-D4": 17.78, "B2GP-PLYP-D3(BJ)": 17.87, "CCSD(T)": 17.9}, {"member": "e⁻ + AlOBr → AlBr⁺ + O + 2 e⁻", "ωB97M-V": 13.29, "PBE0-D3(BJ)": 13.12, "r²SCAN-D4": 13.38, "B2GP-PLYP-D3(BJ)": 13.35, "CCSD(T)": 13.45}, {"member": "e⁻ + GaOBr → GaBr⁺ + O + 2 e⁻", "ωB97M-V": 12.54, "PBE0-D3(BJ)": 12.5, "r²SCAN-D4": 12.85, "B2GP-PLYP-D3(BJ)": 12.73, "CCSD(T)": 12.84}, {"member": "e⁻ + InOBr → InBr⁺ + O + 2 e⁻", "ωB97M-V": 11.33, "PBE0-D3(BJ)": 11.26, "r²SCAN-D4": 11.58, "B2GP-PLYP-D3(BJ)": 11.47, "CCSD(T)": 11.55}, {"member": "e⁻ + COBr → CBr⁺ + O + 2 e⁻", "ωB97M-V": 16.34, "PBE0-D3(BJ)": 16.49, "r²SCAN-D4": 16.6, "B2GP-PLYP-D3(BJ)": 16.3, "CCSD(T)": 16.14}, {"member": "e⁻ + SiOBr → SiBr⁺ + O + 2 e⁻", "ωB97M-V": 12.67, "PBE0-D3(BJ)": 12.88, "r²SCAN-D4": 13.24, "B2GP-PLYP-D3(BJ)": 12.84, "CCSD(T)": 12.84}, {"member": "e⁻ + GeOBr → GeBr⁺ + O + 2 e⁻", "ωB97M-V": 11.23, "PBE0-D3(BJ)": 11.35, "r²SCAN-D4": 11.72, "B2GP-PLYP-D3(BJ)": 11.19, "CCSD(T)": 11.42}, {"member": "e⁻ + SnOBr → SnBr⁺ + O + 2 e⁻", "ωB97M-V": 10.45, "PBE0-D3(BJ)": 10.45, "r²SCAN-D4": 10.72, "B2GP-PLYP-D3(BJ)": 10.32, "CCSD(T)": 10.42}, {"member": "e⁻ + BrNO → NBr⁺ + O + 2 e⁻", "note": "In the reference determinant of B2GP-PLYP-D3(BJ), NBr⁺ is a mixture of spins (⟨S²⟩ is 1.01, against 0.75 for a pure doublet), which makes B2GP-PLYP-D3(BJ) less sure.", "ωB97M-V": 15.91, "PBE0-D3(BJ)": 16.0, "r²SCAN-D4": 16.18, "B2GP-PLYP-D3(BJ)": 16.0, "CCSD(T)": 15.77}, {"member": "e⁻ + POBr → PBr⁺ + O + 2 e⁻", "ωB97M-V": 15.4, "PBE0-D3(BJ)": 15.25, "r²SCAN-D4": 15.45, "B2GP-PLYP-D3(BJ)": 15.3, "CCSD(T)": 15.37}, {"member": "e⁻ + AsOBr → AsBr⁺ + O + 2 e⁻", "ωB97M-V": 13.74, "PBE0-D3(BJ)": 13.71, "r²SCAN-D4": 13.99, "B2GP-PLYP-D3(BJ)": 13.83, "CCSD(T)": 13.9}, {"member": "e⁻ + SbOBr → SbBr⁺ + O + 2 e⁻", "ωB97M-V": 12.49, "PBE0-D3(BJ)": 12.47, "r²SCAN-D4": 12.78, "B2GP-PLYP-D3(BJ)": 12.65, "CCSD(T)": 12.71}, {"member": "e⁻ + SOBr → SBr⁺ + O + 2 e⁻", "ωB97M-V": 14.02, "PBE0-D3(BJ)": 13.99, "r²SCAN-D4": 14.15, "B2GP-PLYP-D3(BJ)": 13.87, "CCSD(T)": 13.94}, {"member": "e⁻ + SeOBr → SeBr⁺ + O + 2 e⁻", "ωB97M-V": 12.87, "PBE0-D3(BJ)": 12.91, "r²SCAN-D4": 13.14, "B2GP-PLYP-D3(BJ)": 12.83, "CCSD(T)": 12.94}, {"member": "e⁻ + TeOBr → TeBr⁺ + O + 2 e⁻", "ωB97M-V": 12.11, "PBE0-D3(BJ)": 12.14, "r²SCAN-D4": 12.39, "B2GP-PLYP-D3(BJ)": 12.09, "CCSD(T)": 12.23}], "agreement": {"margin": 0.05, "all methods": {"on_each_member's_sign": {"agree": 37, "disagree": 0}, "on_each_pair's_order": {"agree": 604, "disagree": 34, "too_close_to_tell": 28}}, "PBE0-D3(BJ) against ωB97M-V": {"on_each_member's_sign": {"agree": 37, "disagree": 0}, "on_each_pair's_order": {"agree": 639, "disagree": 3, "too_close_to_tell": 24}, "mean_difference": 0.013, "mean_absolute_difference_as_percent_of_the_mean_size": 0.7, "mean_absolute_difference_in_changes_between_members_as_percent_of_their_mean_size": 7.8}, "r²SCAN-D4 against ωB97M-V": {"on_each_member's_sign": {"agree": 37, "disagree": 0}, "on_each_pair's_order": {"agree": 622, "disagree": 20, "too_close_to_tell": 24}, "mean_difference": 0.365, "mean_absolute_difference_as_percent_of_the_mean_size": 2.8, "mean_absolute_difference_in_changes_between_members_as_percent_of_their_mean_size": 15.7}, "B2GP-PLYP-D3(BJ) against ωB97M-V": {"on_each_member's_sign": {"agree": 37, "disagree": 0}, "on_each_pair's_order": {"agree": 625, "disagree": 19, "too_close_to_tell": 22}, "mean_difference": 0.149, "mean_absolute_difference_as_percent_of_the_mean_size": 1.5, "mean_absolute_difference_in_changes_between_members_as_percent_of_their_mean_size": 13.6}, "CCSD(T) against ωB97M-V": {"on_each_member's_sign": {"agree": 37, "disagree": 0}, "on_each_pair's_order": {"agree": 631, "disagree": 15, "too_close_to_tell": 20}, "mean_difference": 0.218, "mean_absolute_difference_as_percent_of_the_mean_size": 1.9, "mean_absolute_difference_in_changes_between_members_as_percent_of_their_mean_size": 13.6}}}, {"quantity": "the threshold at 0 K of dissociative attachment, with the electron on what remains, in eV", "methods_and_checks": ["A threshold is the least energy that an electron has to bring for the parts at rest, with no barrier or resonance calculated, and a negative one means that the step gives out energy. Single points in PySCF, in a triple-zeta basis with diffuse functions (quadruple zeta for CCSD(T)), on ωB97X-D3(BJ) structures, with a shared spin–orbit shift and, unless the value is vertical, zero-point energy. A member may never have been made. Each ion has the lowest form that any start reached. Other isomers weren't searched for, and may lie lower. Thresholds of attachment aren't checked against measurements."], "members": [{"member": "e⁻ + ScOBr → ScBr⁻ + O", "ωB97M-V": 5.8, "PBE0-D3(BJ)": 5.81, "r²SCAN-D4": 6.22, "B2GP-PLYP-D3(BJ)": 6.04, "CCSD(T)": 5.94}, {"member": "e⁻ + YOBr → YBr⁻ + O", "ωB97M-V": 5.98, "PBE0-D3(BJ)": 5.9, "r²SCAN-D4": 6.12, "B2GP-PLYP-D3(BJ)": 6.11, "CCSD(T)": 5.93}, {"member": "e⁻ + LaOBr → LaBr⁻ + O", "note": "In the reference determinant of B2GP-PLYP-D3(BJ), LaBr⁻ is a mixture of spins (⟨S²⟩ is 1.09, against 0.75 for a pure doublet), which makes B2GP-PLYP-D3(BJ) less sure.", "ωB97M-V": 6.73, "PBE0-D3(BJ)": 6.54, "r²SCAN-D4": 6.74, "B2GP-PLYP-D3(BJ)": 6.69, "CCSD(T)": 6.65}, {"member": "e⁻ + TiOBr → TiBr⁻ + O", "note": "CCSD(T) is unsure, since its triples move it by 0.71 eV for this value.", "ωB97M-V": 5.68, "PBE0-D3(BJ)": 5.74, "r²SCAN-D4": 6.15, "B2GP-PLYP-D3(BJ)": 6.0, "CCSD(T)": 5.91}, {"member": "e⁻ + ZrOBr → ZrBr⁻ + O", "note": "In the reference determinant of B2GP-PLYP-D3(BJ), ZrBr⁻ is a mixture of spins (⟨S²⟩ is 2.22, against 2.00 for a pure triplet), which makes B2GP-PLYP-D3(BJ) less sure.", "ωB97M-V": 6.6, "PBE0-D3(BJ)": 6.65, "r²SCAN-D4": 6.89, "B2GP-PLYP-D3(BJ)": 6.93, "CCSD(T)": 6.73}, {"member": "e⁻ + HfOBr → HfBr⁻ + O", "ωB97M-V": 6.81, "PBE0-D3(BJ)": 6.88, "r²SCAN-D4": 7.15, "B2GP-PLYP-D3(BJ)": 7.15, "CCSD(T)": 6.92}, {"member": "e⁻ + VOBr → VBr⁻ + O", "note": "The methods disagree on the spin of VBr⁻: the sextet is lower in PBE0-D3(BJ) and r²SCAN-D4, by up to 0.15 eV. The relaxed VBr⁻ is taken as the quartet in every method. ωB97M-V is 0.39 eV from CCSD(T) for this value, so the main value is unsure. Its own record has more doubts.", "ωB97M-V": 5.08, "PBE0-D3(BJ)": 5.2, "r²SCAN-D4": 5.55, "B2GP-PLYP-D3(BJ)": 5.5, "CCSD(T)": 5.46}, {"member": "e⁻ + NbOBr → NbBr⁻ + O", "note": "CCSD(T) is unsure, since its triples move it by 0.63 eV for this value. The quartet of NbBr⁻ lies too close to its sextet to be sure of its spin.", "ωB97M-V": 6.3, "PBE0-D3(BJ)": 6.08, "r²SCAN-D4": 6.28, "B2GP-PLYP-D3(BJ)": 6.66, "CCSD(T)": 6.5}, {"member": "e⁻ + TaOBr → TaBr⁻ + O", "note": "The methods disagree on the spin of TaOBr: the singlet is lower in ωB97M-V, by up to 0.04 eV. The relaxed TaOBr is taken as the triplet in every method.", "ωB97M-V": 6.45, "PBE0-D3(BJ)": 6.66, "r²SCAN-D4": 7.04, "B2GP-PLYP-D3(BJ)": 6.87, "CCSD(T)": 6.63}, {"member": "e⁻ + CrOBr → CrBr⁻ + O", "note": "ωB97M-V is 0.46 eV from CCSD(T) for this value, so the main value is unsure. CCSD(T) is unsure, since its triples move it by 0.92 eV for this value. Its own record has more doubts.", "ωB97M-V": 3.43, "PBE0-D3(BJ)": 3.32, "r²SCAN-D4": 3.89, "B2GP-PLYP-D3(BJ)": 3.3, "CCSD(T)": 3.89}, {"member": "e⁻ + MoOBr → MoBr⁻ + O", "note": "CCSD(T) is unsure, since its triples move it by 0.74 eV for this value.", "ωB97M-V": 4.75, "PBE0-D3(BJ)": 4.64, "r²SCAN-D4": 4.94, "B2GP-PLYP-D3(BJ)": 5.15, "CCSD(T)": 4.94}, {"member": "e⁻ + WOBr → WBr⁻ + O", "note": "The methods disagree on the spin of WBr⁻: the septet is lower in r²SCAN-D4, by up to 0.07 eV. The relaxed WBr⁻ is taken as the quintet in every method.", "ωB97M-V": 5.69, "PBE0-D3(BJ)": 5.92, "r²SCAN-D4": 6.3, "B2GP-PLYP-D3(BJ)": 6.16, "CCSD(T)": 5.87}, {"member": "e⁻ + MnOBr → MnBr⁻ + O", "note": "In ωB97M-V, MnOBr is a mixture of spins (⟨S²⟩ is 6.79, against 6.00 for a pure quintet), and no energy is corrected for that.", "ωB97M-V": 2.42, "PBE0-D3(BJ)": 2.65, "r²SCAN-D4": 3.08, "B2GP-PLYP-D3(BJ)": 2.32, "CCSD(T)": 2.45}, {"member": "e⁻ + ReOBr → ReBr⁻ + O", "note": "CCSD(T) is unsure, since its triples move it by 0.67 eV for this value. The spin–orbit shift, which is only rough for a transition metal's ions, is 0.39 eV for this value.", "ωB97M-V": 4.67, "PBE0-D3(BJ)": 4.86, "r²SCAN-D4": 5.38, "B2GP-PLYP-D3(BJ)": 5.12, "CCSD(T)": 4.73}, {"member": "e⁻ + FeOBr → FeBr⁻ + O", "note": "ωB97M-V is 0.49 eV from CCSD(T) for this value, so the main value is unsure.", "ωB97M-V": 2.64, "PBE0-D3(BJ)": 2.88, "r²SCAN-D4": 3.38, "B2GP-PLYP-D3(BJ)": 3.11, "CCSD(T)": 3.13}, {"member": "e⁻ + RuOBr → RuBr⁻ + O", "note": "The methods disagree on the spin of RuOBr: the doublet is lower in ωB97M-V, by up to 0.02 eV. The relaxed RuOBr is taken as the quartet in every method. CCSD(T) is unsure, since its triples move it by 0.65 eV for this value.", "ωB97M-V": 3.04, "PBE0-D3(BJ)": 3.17, "r²SCAN-D4": 3.62, "B2GP-PLYP-D3(BJ)": 3.41, "CCSD(T)": 3.17}, {"member": "e⁻ + CoOBr → CoBr⁻ + O", "note": "The methods disagree on the spin of CoBr⁻: the doublet is lower in B2GP-PLYP-D3(BJ), by up to 0.02 eV. The relaxed CoBr⁻ is taken as the quartet in every method. ωB97M-V is 0.50 eV from CCSD(T) for this value, so the main value is unsure.", "ωB97M-V": 2.42, "PBE0-D3(BJ)": 2.6, "r²SCAN-D4": 3.14, "B2GP-PLYP-D3(BJ)": 3.07, "CCSD(T)": 2.92}, {"member": "e⁻ + RhOBr → RhBr⁻ + O", "note": "ωB97M-V is 0.38 eV from CCSD(T) for this value, so the main value is unsure. CCSD(T) is unsure, since its triples move it by 0.64 eV for this value. Its own record has more doubts.", "ωB97M-V": 1.89, "PBE0-D3(BJ)": 2.14, "r²SCAN-D4": 2.61, "B2GP-PLYP-D3(BJ)": 2.37, "CCSD(T)": 2.27}, {"member": "e⁻ + IrOBr → IrBr⁻ + O", "note": "CCSD(T) is unsure, since its triples move it by 0.79 eV for this value. In the reference determinant of CCSD(T), IrOBr is a mixture of spins (⟨S²⟩ is 0.41, against 0.00 for a pure singlet), which makes CCSD(T) less sure. Its own record has more doubts.", "ωB97M-V": 2.98, "PBE0-D3(BJ)": 3.05, "r²SCAN-D4": 3.44, "B2GP-PLYP-D3(BJ)": 3.54, "CCSD(T)": 3.29}, {"member": "e⁻ + NiOBr → NiBr⁻ + O", "note": "The methods disagree on the spin of NiBr⁻: the singlet is lower in B2GP-PLYP-D3(BJ), by up to 0.55 eV. The relaxed NiBr⁻ is taken as the triplet in every method. In B2GP-PLYP-D3(BJ), NiBr⁻ slid away from the electronic state that it started in.", "ωB97M-V": 1.77, "PBE0-D3(BJ)": 1.95, "r²SCAN-D4": 2.52, "B2GP-PLYP-D3(BJ)": 1.88, "CCSD(T)": 2.11}, {"member": "e⁻ + PdOBr → PdBr⁻ + O", "ωB97M-V": 0.08, "PBE0-D3(BJ)": 0.47, "r²SCAN-D4": 1.1, "B2GP-PLYP-D3(BJ)": 0.04, "CCSD(T)": 0.31}, {"member": "e⁻ + PtOBr → PtBr⁻ + O", "note": "The methods disagree on the spin of PtOBr: the quartet is lower in ωB97M-V, by up to 0.02 eV. The relaxed PtOBr is taken as the doublet in every method. The spin–orbit shift, which is only rough for a transition metal's ions, is 0.31 eV for this value. Its own record has more doubts.", "ωB97M-V": 1.49, "PBE0-D3(BJ)": 1.72, "r²SCAN-D4": 2.32, "B2GP-PLYP-D3(BJ)": 1.45, "CCSD(T)": 1.57}, {"member": "e⁻ + BOBr → BBr⁻ + O", "ωB97M-V": 8.17, "PBE0-D3(BJ)": 7.96, "r²SCAN-D4": 8.03, "B2GP-PLYP-D3(BJ)": 8.18, "CCSD(T)": 8.02}, {"member": "e⁻ + AlOBr → AlBr⁻ + O", "ωB97M-V": 4.06, "PBE0-D3(BJ)": 3.78, "r²SCAN-D4": 4.13, "B2GP-PLYP-D3(BJ)": 4.18, "CCSD(T)": 4.1}, {"member": "e⁻ + GaOBr → GaBr⁻ + O", "ωB97M-V": 2.65, "PBE0-D3(BJ)": 2.6, "r²SCAN-D4": 2.87, "B2GP-PLYP-D3(BJ)": 2.92, "CCSD(T)": 2.9}, {"member": "e⁻ + InOBr → InBr⁻ + O", "ωB97M-V": 1.59, "PBE0-D3(BJ)": 1.52, "r²SCAN-D4": 1.78, "B2GP-PLYP-D3(BJ)": 1.74, "CCSD(T)": 1.75}, {"member": "e⁻ + COBr → CBr⁻ + O", "ωB97M-V": 6.2, "PBE0-D3(BJ)": 6.03, "r²SCAN-D4": 6.04, "B2GP-PLYP-D3(BJ)": 6.11, "CCSD(T)": 6.06}, {"member": "e⁻ + SiOBr → SiBr⁻ + O", "ωB97M-V": 4.33, "PBE0-D3(BJ)": 4.07, "r²SCAN-D4": 4.34, "B2GP-PLYP-D3(BJ)": 4.32, "CCSD(T)": 4.22}, {"member": "e⁻ + GeOBr → GeBr⁻ + O", "ωB97M-V": 2.66, "PBE0-D3(BJ)": 2.6, "r²SCAN-D4": 2.85, "B2GP-PLYP-D3(BJ)": 2.61, "CCSD(T)": 2.72}, {"member": "e⁻ + SnOBr → SnBr⁻ + O", "ωB97M-V": 1.98, "PBE0-D3(BJ)": 1.9, "r²SCAN-D4": 2.06, "B2GP-PLYP-D3(BJ)": 1.91, "CCSD(T)": 1.89}, {"member": "e⁻ + BrNO → NBr⁻ (as loosely held pieces) + O", "note": "NBr⁻ has 1 stretched or broken N–Br bond (2.95 Å). Without the long bond, its pieces are N (Hirshfeld charge -0.15) and Br (Hirshfeld charge -0.85). So this value isn't comparable with an intact ion's. CCSD(T) is unsure, since its triples move it by 0.62 eV for this value.", "ωB97M-V": 4.19, "PBE0-D3(BJ)": 4.3, "r²SCAN-D4": 4.41, "B2GP-PLYP-D3(BJ)": 4.11, "CCSD(T)": 4.11}, {"member": "e⁻ + POBr → PBr⁻ + O", "ωB97M-V": 5.23, "PBE0-D3(BJ)": 4.99, "r²SCAN-D4": 5.19, "B2GP-PLYP-D3(BJ)": 5.16, "CCSD(T)": 5.13}, {"member": "e⁻ + AsOBr → AsBr⁻ + O", "ωB97M-V": 3.65, "PBE0-D3(BJ)": 3.6, "r²SCAN-D4": 3.85, "B2GP-PLYP-D3(BJ)": 3.82, "CCSD(T)": 3.78}, {"member": "e⁻ + SbOBr → SbBr⁻ + O", "ωB97M-V": 2.66, "PBE0-D3(BJ)": 2.67, "r²SCAN-D4": 2.96, "B2GP-PLYP-D3(BJ)": 2.95, "CCSD(T)": 2.9}, {"member": "e⁻ + SOBr → SBr⁻ + O", "ωB97M-V": 2.12, "PBE0-D3(BJ)": 2.29, "r²SCAN-D4": 2.55, "B2GP-PLYP-D3(BJ)": 2.13, "CCSD(T)": 2.04}, {"member": "e⁻ + SeOBr → SeBr⁻ + O", "ωB97M-V": 1.33, "PBE0-D3(BJ)": 1.5, "r²SCAN-D4": 1.78, "B2GP-PLYP-D3(BJ)": 1.39, "CCSD(T)": 1.36}, {"member": "e⁻ + TeOBr → TeBr⁻ + O", "ωB97M-V": 1.06, "PBE0-D3(BJ)": 1.21, "r²SCAN-D4": 1.54, "B2GP-PLYP-D3(BJ)": 1.18, "CCSD(T)": 1.2}], "agreement": {"margin": 0.05, "all methods": {"on_each_member's_sign": {"agree": 36, "disagree": 0, "too_close_to_tell": 1}, "on_each_pair's_order": {"agree": 617, "disagree": 31, "too_close_to_tell": 18}}, "PBE0-D3(BJ) against ωB97M-V": {"on_each_member's_sign": {"agree": 37, "disagree": 0}, "on_each_pair's_order": {"agree": 640, "disagree": 8, "too_close_to_tell": 18}, "mean_difference": 0.0343, "mean_absolute_difference_as_percent_of_the_mean_size": 3.9, "mean_absolute_difference_in_changes_between_members_as_percent_of_their_mean_size": 8.6}, "r²SCAN-D4 against ωB97M-V": {"on_each_member's_sign": {"agree": 37, "disagree": 0}, "on_each_pair's_order": {"agree": 628, "disagree": 25, "too_close_to_tell": 13}, "mean_difference": 0.369, "mean_absolute_difference_as_percent_of_the_mean_size": 9.9, "mean_absolute_difference_in_changes_between_members_as_percent_of_their_mean_size": 14.5}, "B2GP-PLYP-D3(BJ) against ωB97M-V": {"on_each_member's_sign": {"agree": 36, "disagree": 0, "too_close_to_tell": 1}, "on_each_pair's_order": {"agree": 634, "disagree": 13, "too_close_to_tell": 19}, "mean_difference": 0.189, "mean_absolute_difference_as_percent_of_the_mean_size": 5.8, "mean_absolute_difference_in_changes_between_members_as_percent_of_their_mean_size": 11.0}, "CCSD(T) against ωB97M-V": {"on_each_member's_sign": {"agree": 37, "disagree": 0}, "on_each_pair's_order": {"agree": 641, "disagree": 9, "too_close_to_tell": 16}, "mean_difference": 0.133, "mean_absolute_difference_as_percent_of_the_mean_size": 4.6, "mean_absolute_difference_in_changes_between_members_as_percent_of_their_mean_size": 8.8}}}]}